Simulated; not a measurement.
{"formula": "Ba3Si4", "space_group": "P4_2/mnm", "property": "Seebeck coefficient against doping and temperature", "of": {"carriers": "electrons"}, "method": {"name": "Boltzmann equation at a constant relaxation time, on r²SCAN's bands with spin–orbit coupling", "program": "The DFT code and BoltzTraP2 26.3.1", "known_error": "In our tests on six undoped semimetals at 300 K, it had the wrong sign in four, and missed the measured coefficients by 9 to 177 μV/K. In later tests with the DFT code on ScAs and WSi₂, whose bands overlap by over 1 eV, it had the right signs, and missed their small coefficients by up to 7 μV/K. In our tests on 18 doped crystals with gaps under 1 eV in r²SCAN, it missed 76 measured coefficients by 24 μV/K in the median, and nine in ten by under 100. Our checks add no k-points between the lines that a note describes, so a value can occasionally be off by several times what they show, above all where many bands cross near an edge, as in a supercell."}, "notes": ["The undoped values hang on the gap, and the coefficient above all on the assumption that electrons and holes have the same relaxation time.", "Each mass is that of one parabolic band with as many electrons and the same conductivity or Seebeck coefficient. Those are of the electrons alone, and count the undoped crystal's own among them.", "The values without an axis are for grains of all orientations side by side.", "While one sign of carrier conducts, the coefficient depends on how the relaxation time changes with energy, and not on its length. The second set of values has scattering in proportion to the density of states, which in doped crystals missed measurements by more, nearly always falling short, and sometimes had the wrong sign.", "Doping only moves the Fermi level in the static crystal's bands, which is crude at 10²¹ per cm³. Phonon drag and polarons are left out, and whether the crystal can be so doped or so heated isn't calculated."], "caution": "Some of these results are doubtful; see the notes after them.", "values": {"net_doping_per_cm3": [1e+18, 1e+19, 1e+20, 1e+21], "seebeck_coefficient_microvolt_per_K": {"300 K": [-91, -176, -87, -57], "600 K": [-95, -108, -152, -84], "900 K": [-126, -129, -153, -101]}, "seebeck_coefficient_with_scattering_by_density_of_states_microvolt_per_K": {"300 K": [-219, -184, -48, -40], "600 K": [-142, -138, -88, -37], "900 K": [-116, -115, -99, -44]}, "seebeck_coefficient_by_axis_microvolt_per_K": {"a": {"300 K": [-71, -165, -85, -58], "600 K": [-97, -110, -154, -84], "900 K": [-138, -141, -161, -99]}, "c": {"300 K": [-197, -222, -95, -52], "600 K": [-85, -100, -143, -87], "900 K": [-83, -88, -123, -110]}}, "conductivity_over_relaxation_time_1e18_per_ohm_m_s": {"300 K": [0.37, 0.6, 4.3, 35], "600 K": [2.3, 2.5, 4.6, 34], "900 K": [5.7, 5.8, 7.1, 31]}, "conductivity_over_relaxation_time_by_axis_1e18_per_ohm_m_s": {"a": {"300 K": [0.47, 0.73, 5.0, 45], "600 K": [2.8, 2.9, 5.4, 42], "900 K": [6.6, 6.8, 8.5, 38]}, "c": {"300 K": [0.18, 0.33, 2.9, 16], "600 K": [1.5, 1.6, 3.0, 17], "900 K": [3.7, 3.7, 4.5, 17]}}, "undoped_seebeck_coefficient_microvolt_per_K": {"300 K": -71, "600 K": -93, "900 K": -126}, "undoped_seebeck_coefficient_with_scattering_by_density_of_states_microvolt_per_K": {"300 K": -222, "600 K": -143, "900 K": -116}, "undoped_seebeck_coefficient_by_axis_microvolt_per_K": {"a": {"300 K": -51, "600 K": -96, "900 K": -137}, "c": {"300 K": -186, "600 K": -83, "900 K": -82}}, "undoped_conductivity_over_relaxation_time_1e18_per_ohm_m_s": {"300 K": 0.36, "600 K": 2.3, "900 K": 5.7}, "undoped_conductivity_over_relaxation_time_by_axis_1e18_per_ohm_m_s": {"a": {"300 K": 0.46, "600 K": 2.8, "900 K": 6.6}, "c": {"300 K": 0.17, "600 K": 1.5, "900 K": 3.7}}, "undoped_carriers_of_each_sign_per_cm3": {"300 K": 5.6e+18, "600 K": 4.3e+19, "900 K": 1.2e+20}, "fermi_level_above_the_conduction_band_bottom_eV": {"300 K": [-0.02, 0.0, 0.11, 0.34], "600 K": [0.02, 0.02, 0.09, 0.33], "900 K": [0.05, 0.05, 0.09, 0.31]}, "conductivity_mass_in_electron_masses": {"300 K": [0.62, 0.62, 0.65, 0.8], "600 K": [0.67, 0.68, 0.7, 0.84], "900 K": [0.76, 0.76, 0.77, 0.91]}, "seebeck_mass_in_electron_masses": {"300 K": [0.65, 0.65, 0.66, 1.9], "600 K": [0.78, 0.78, 0.86, 1.5], "900 K": [1.0, 1.0, 1.1, 1.2]}, "highest_power_factor_over_relaxation_time_1e10_W_per_m_K2_s": {"300 K": 13, "600 K": 26, "900 K": 35}, "doping_at_that_power_factor_per_cm3": {"300 K": 8e+20, "600 K": 7e+20, "900 K": 7e+20}, "seebeck_coefficient_at_that_power_factor_microvolt_per_K": {"300 K": -68, "600 K": -103, "900 K": -127}, "with_a_coefficient_of_at_least_100_microvolt_per_K": {"highest_power_factor_over_relaxation_time_1e10_W_per_m_K2_s": {"300 K": 3.4}, "doping_at_that_power_factor_per_cm3": {"300 K": 5e+19}, "seebeck_coefficient_at_that_power_factor_microvolt_per_K": {"300 K": -121}}, "gap_of_these_bands_eV": 0.1}, "structure": {"cell": {"a": 8.585, "c": 11.909}, "sites": [["Ba", "4d", 0, 0.5, 0.25], ["Ba", "4e", 0, 0, 0.1689], ["Ba", "4f", 0.3368, 0.3368, 0], ["Si", "8i", 0.1027, 0.7003, 0], ["Si", "8j", 0.2006, 0.2006, 0.3546]], "relaxed_in": "r²SCAN", "starting_structure": "a calculated one from the Materials Project"}, "ground_state": {"method": "r²SCAN", "program": "dft", "energy_above_hull_meV_per_atom": 0, "magnetic_order": "none"}, "notes_on_the_results": {"notes": ["The undoped crystal's own electrons and holes change the coefficient by 10 μV/K or more up to 10¹⁹ per cm³ at 300 K, up to 10²⁰ at 600 K and up to 10²⁰ at 900 K, and the second set's often at heavier doping and lower temperature too. Those values hang on the gap, and on giving electrons and holes the same relaxation time. r²SCAN usually makes a gap too narrow. HSE06 gives these bands a gap of 0.33 eV.", "The bands have a gap of 0.10 eV, against a gap of 0.10 eV without spin–orbit coupling. A narrow gap or an overlap can change much with the method, and these results with it.", "Within 0.3 eV of their bottom, the conduction bands have minima at Γ (one valley) and at Γ (one valley, 0.26 eV higher).", "The sums count the calculated bands' states within 1.2 eV of the band edges, with BoltzTraP2's limit on the Fermi function's argument (fd._FD_XMAX) set to 60. For the second set, our script finds the mean squared velocity at each energy in bins of 0.005 meV, on up to eight randomly shifted k-meshes.", "BoltzTraP2 interpolated the bands from 144 k-points that symmetry leaves distinct, and misses further points near the edges by about 2 meV. The crystal's lattice planes lie up to 11.9 Å apart, so each k-point near a band edge was put on a line of 12 across the zone, at right angles to those planes. As a check, the sums were repeated with lines of half as many, and with a Fourier series that is smoother from one line to the next, and on a coarser mesh of the interpolated bands, each time with other random shifts. That changes the given tables of Seebeck coefficients and conductivities by 4% or less, with a coefficient's size taken as at least 86 μV/K and at most 500.", "The highest power factor is sought among the dopings of 10¹⁷ to 10²¹ per cm³ that give the coefficient the carriers' own sign, and leave the Fermi level within 0.5 eV of the gap. At 300 K its coefficient is under 100 μV/K in size, so the carriers' own conduction of heat would leave a poor thermoelectric.", "The remaining notes are on the crystal's structure and ground state.", "In r²SCAN, a gap as narrow as this crystal's is often half the real one, or less."]}, "run_times": {"this_property": ["r²SCAN+SOC single point with band energies, 3 runs (28 atoms, 36 k-points): from 57 s (bands at 12 k-points) to 2.6 min (bands at 62 k-points) on 16 vCPUs (Intel Xeon), summing to 4.9 min.", "r²SCAN+SOC single point with band energies (28 atoms, 36 k-points, bands at 79 k-points): 4.4 min on 16 vCPUs (Intel Xeon).", "BoltzTraP2, band interpolation and Boltzmann transport, 4 runs (28 atoms, 18 bands): from 7 s (93 irreducible k-points) to 24 s (144 irreducible k-points) on 4 vCPUs (AMD EPYC), summing to 50 s.", "BoltzTraP2, band interpolation and search for valleys (28 atoms, 18 bands, 71 irreducible k-points): 2 s on 4 vCPUs (Intel Xeon).", "Together these used 2.5 vCPU-hours."]}}